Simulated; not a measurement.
{"formula": "Sc3IrGa3Sn2", "space_group": "P-62m", "property": "orbital make-up of the electronic states", "method": {"name": "r²SCAN, with Löwdin's projections of the states", "program": "our DFT code", "known_error": "In our tests on 61 crystals, our DFT code and VASP agreed within 0.05 eV on a centre and 1 point on a share nine times in ten, but another choice of orbitals often changes a share by 10 to 60% of itself, and typically moves a centre by 0.1 eV, or by 0.3 for an early metal's d and 0.7 for a metal's p."}, "notes": ["Our DFT code projects the states on free atoms' orbitals, made orthogonal by Löwdin's method, and our own script averages over energy, so counts and shares are approximate.", "A shell's centre is the mean energy of the middle 80% of its filled states, over all its element's atoms, and its marks are the means around their 10% and 90% points. Its count includes its share of the bonds, so a formally empty shell has one too.", "Energies are from the Fermi level, and states are counted down to −12 eV, or −17 for Sc 3d, Ga 4s, Ga 4p, Sn 5s and Sn 5p. A shell may have gaps between its marks, so its centre is a mean and needn't be a level. Weight in a distant band can pull a mark far out, and the centre too.", "Densities of states are of both spins, and are converged to about 5%, except beside narrow peaks and in dips. Those at the Fermi level are averaged over about 0.1 eV, so beside a steep edge they take in its tail.", "The rest of the states lies in shells that aren't named, such as most elements' outer s, or in no orbital, as between the atoms. Most metals' empty p shells aren't projected on, so their neighbours' counts and shares take in part of that weight.", "The d shell of Sc is wide enough to take in part of the neighbours' states, so its weight in the filled states and at the Fermi level can be too high.", "These states are calculated without spin–orbit coupling, which would split Ir 5d and Sn 5p."], "structure": {"cell": {"a": 7.01, "c": 4.134}, "sites": [["Sc", "3f", 0.3863, 0, 0], ["Ir", "1a", 0, 0, 0], ["Ga", "3g", 0.772, 0, 0.5], ["Sn", "2d", "1/3", "2/3", 0.5]], "relaxed_in": "r²SCAN", "starting_structure": "a calculated one from the Alexandria database"}, "values": {"filled_shells": {"Sc 3d": {"electrons_per_atom": 1.9, "centre_eV": -2.3, "lower_mark_eV": -6.1, "upper_mark_eV": -0.4}, "Ir 5d": {"electrons_per_atom": 8.0, "centre_eV": -3.4, "lower_mark_eV": -5.2, "upper_mark_eV": -2.0}, "Ga 4s": {"electrons_per_atom": 1.1, "centre_eV": -7.36, "lower_mark_eV": -10.4, "upper_mark_eV": -2.6}, "Ga 4p": {"electrons_per_atom": 2.3, "centre_eV": -4.12, "lower_mark_eV": -8.8, "upper_mark_eV": -1.2}, "Sn 5s": {"electrons_per_atom": 1.3, "centre_eV": -8.36, "lower_mark_eV": -10.3, "upper_mark_eV": -4.4}, "Sn 5p": {"electrons_per_atom": 3.1, "centre_eV": -3.27, "lower_mark_eV": -7.0, "upper_mark_eV": -1.3}}, "states_at_the_fermi_level_per_eV_per_atom": 0.26, "mean_states_per_eV_per_atom_in_ranges_from_the_fermi_level": {"−1.5 to 0 eV": 0.36, "−0.3 to 0 eV": 0.24, "0 to 0.3 eV": 0.33, "0 to 1.5 eV": 0.67}, "shares_at_the_fermi_level_percent": {"Sc 3d": 67, "Ga 4p": 13, "Sn 5p": 7, "Ir 5d": 6, "Ga 4s": 2, "Sn 5s": 1, "the rest": 6}, "states_at_the_fermi_level_per_eV_per_atom_of_its_element": {"Sc 3d": 0.52, "Ir 5d": 0.13, "Ga 4s": 0.017, "Ga 4p": 0.099, "Sn 5s": 0.007, "Sn 5p": 0.078}}, "ground_state": {"method": "r²SCAN", "program": "our DFT code", "energy_above_hull_meV_per_atom": 28, "magnetic_order": "none"}, "notes_on_the_results": {"notes": ["Within 1.5 eV of the Fermi level the density of states, per eV and atom and averaged over about 0.1 eV, is highest (0.95) at +0.65 eV. Within 1.5 eV of the Fermi level it is lowest (0.19) at −0.45 eV."]}, "run_times": {"this_property": ["Our DFT code, r²SCAN single point with density of states (9 atoms, 324 k-points, 1,936-point k-mesh for the density of states): 24 s on 16 vCPUs (AMD EPYC)."]}}